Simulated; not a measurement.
{"formula": "Mn2FeZnN", "space_group": "P4/mmm", "property": "magnetic moments under pressure", "method": {"name": "r²SCAN, from cells of slightly less and more volume with the shape and atoms relaxed, at 0 K", "program": "dft", "known_error": "In our tests of r²SCAN on three strongly magnetic metals, the net moment's fall with pressure was within 12% of the measured one in two of them, but three times too small in YFe₂, and in 29 crystals whose d ln m/d ln V was 1 or more, another meta-GGA found no magnetic order in half, and typically differed by a factor of two in the rest."}, "notes": ["r²SCAN can give V, Cr or Mn moments that are too large, or that the real metal lacks, and may then make it far too soft. In one test, on ten metals in which a third or more of the atoms were of those elements and had at least 1 μB, three bulk moduli were 24 to 43% below the measured ones, and the rest within 18%.", "The remaining notes are on the crystal's structure and ground state.", "r²SCAN can give a metal moments that are too large, or that the real one lacks, and can choose the wrong order.", "r²SCAN's large moments on Mn made several metals' volumes over 5% too large in our tests.", "r²SCAN puts the magnetic metals Cr, Fe and Co too low in energy beside many of their compounds, so this crystal's energy above the hull may be too high."], "caution": "The crystal's structure or ground state is in some doubt; see the notes after the results.", "structure": {"cell": {"a": 3.986, "c": 3.727}, "sites": [["Mn", "2e", 0, 0.5, 0.5], ["Fe", "1a", 0, 0, 0], ["Zn", "1c", 0.5, 0.5, 0], ["N", "1b", 0, 0, 0.5]], "relaxed_in": "r²SCAN", "starting_structure": "a calculated one, made by putting other elements into a structure from the Materials Project or the Crystallography Open Database and relaxing it with the learned potential PET-OMat"}, "values": {"log_moment_slope_with_log_volume": 0.7, "hydrostatic_bulk_modulus_GPa": 142}, "ground_state": {"method": "r²SCAN", "program": "dft", "energy_above_hull_meV_per_atom": 44, "magnetic_order": "antiferromagnetic"}, "notes_on_the_results": {"notes": ["With 2% less and more volume (steps of 0.02 in ln V), and the shape and atoms relaxed, in the same magnetic order, the pressure changes by +2.97 and −2.70 GPa, which is a bulk modulus of 142 GPa. Each 1% of volume changes a by 0.39% and c by 0.21%.", "The integral of the spin density's size, which is 1.98 μB per atom, changes by −1.41% when squeezed and by +1.38% when stretched, so d ln m/d ln V is 0.70.", "The remaining notes are on the crystal's structure and ground state.", "In its magnetic order, a distortion strains the crystal by up to 1.0% and shifts atoms by up to 0.09 Å, which is averaged out in the structure that is given."]}, "run_times": {"this_property": ["r²SCAN relaxation in a fixed cell, 7 runs (20 atoms, 405 k-points, spin-polarised): from 54 s (2 steps) to 2.8 min (5 steps) on 16 vCPUs (Intel Xeon), summing to 13 min."]}}